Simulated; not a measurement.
{"formula": "TiS3", "space_group": "Cmcm", "property": "lattice thermal conductivity", "of": {"temperature_K": 300}, "method": {"name": "harmonic phonons by finite displacements in r²SCAN+rVV10", "program": "Our DFT code for the forces and phonopy 4.13 for the interpolation, with our own scripts for the force constants and sums", "known_error": "In our tests of r²SCAN, 11 of 136 crystals with a measured structure had an imaginary mode, and in 7 crystals whose lowest mode was at 20i to 73i cm⁻¹, VASP's lay within 9 cm⁻¹ of it."}, "notes": ["Wavevectors q are in the reciprocal axes of the conventional cell. After ≡ comes the shortest equivalent one."], "caution": "The crystal's structure or ground state is in some doubt; see the notes after the results.", "structure": {"cell": {"a": 4.993, "b": 17.749, "c": 3.404}, "sites": [["Ti", "4c", 0, 0.175, 0.25], ["S", "4c", 0, 0.7253, 0.25], ["S", "8g", 0.204, 0.9095, 0.25]], "relaxed_in": "r²SCAN+rVV10", "starting_structure": "a calculated one from the Alexandria database"}, "values": {"conductivity_W_per_m_K": null}, "ground_state": {"method": "r²SCAN+rVV10", "program": "our DFT code", "energy_above_hull_meV_per_atom": 5, "magnetic_order": "none"}, "notes_on_the_results": {"notes": ["No conductivity was calculated, since the Boltzmann equation needs every phonon to be real.", "There are imaginary modes at 1 of the 6 wavevectors that were calculated. The lowest calculated mode is 21i cm⁻¹ at the zone-boundary point q = (1, 0, 0) ≡ (0, 1, 0). It has 68% of its kinetic energy on S and 32% on Ti, and moves the atoms mostly along a. So the crystal would probably distort at 0 K, unless zero-point motion prevents it. Heat can make such a structure stable, which harmonic phonons can't show.", "The remaining notes are on the crystal's structure and ground state.", "The crystal lies 5 meV per atom above another structure of this formula, a measured one (COD 1520546) in space group P2_1/m.", "In r²SCAN+rVV10, a gap as narrow as this crystal's is often half the real one, or less."]}, "run_times": {"this_property": ["Our DFT code, r²SCAN+rVV10 single point (8 atoms, 384 k-points): 15 s on 4 vCPUs (AMD EPYC).", "Our DFT code, r²SCAN+rVV10 single point, 34 runs: from 12 s (8 atoms, 384 k-points) to 31 s (16 atoms, 192 k-points) on 16 vCPUs (AMD EPYC), summing to 12 min.", "Our DFT code, r²SCAN DFPT permittivity and Born charges with their ground state (8 atoms, 288 k-points, further k-points of its own for the field's response): 39 s on 16 vCPUs (AMD EPYC).", "phonopy, phonon spectrum and thermal properties from given force constants (8 atoms): 3 s on 4 vCPUs (AMD EPYC).", "phonopy, phonon density of states from given force constants (8 atoms): 3 s on 4 vCPUs (AMD EPYC).", "Together these used 3.4 vCPU-hours."]}}